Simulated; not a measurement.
{"molecule": "MoHCl2", "what": "The cross section and rate for the ionisation of dichlorohydridomolybdenum by electrons, with its polarisability, in the gas", "formula": "HCl2Mo", "about": "Each species is calculated as one molecule in vacuum, in its lowest form found. Molecules are chosen to fill series, and some have never been made.", "series": ["The ions of MHCl2, in the gas", "The ions of MoCl2X, in the gas", "The ions of MoHX2, in the gas", "The ions of MoHₙCl2, in the gas", "The ions of MoH₃₋ₙClₙ, in the gas", "The ions of MoHClₙ, in the gas"], "method": {"structure": "The lowest form found of the neutral, a quartet, from starts that the learned potential OrbMol-v2 proposed. It was relaxed in ωB97X-D3(BJ), in PySCF.", "cross_section": "The binary-encounter-Bethe (BEB) model of Kim and Rudd (Phys. Rev. A 50, 3954), a formula with no fitted constant, on the binding and kinetic energies of Hartree–Fock orbitals from PySCF 2.15.1. Those are in def2-TZVP. The level with the largest share (85%) of the orbital that ωB97X-D3(BJ)'s ion lacks is moved to ωB97M-V's vertical ionisation energy, as is any that lies above that, and the others keep Hartree–Fock's energies, which are often too deep. The rates depend strongly on those levels, so they're rougher than the peak. It's the total over all the ions that a collision gives, but leaves out excitation followed by autoionisation. Orbitals of like energies are listed together. Atoms beyond Ne have that basis uncontracted, and SBKJC core potentials, after Huo and Kim (Chem. Phys. Lett. 319, 576). Ionisation from those cores is left out.", "on_G₀W₀'s_levels": "The same sum, on ωB97X-D3(BJ)'s orbitals in that basis, with their binding energies from PySCF's G₀W₀ (density-fitted, by analytic continuation), and with no level moved. Each estimates a band of the photoelectron spectrum, without spin–orbit coupling, though beyond about 20 eV a real band often breaks up into satellites. Levels that DFT puts deeper than 40 eV only keep DFT's energies, and are marked so. A level's make-up is Löwdin's, in the free atoms' orbitals. Each spin has levels of its own, which only roughly stand for the ion's multiplets.", "dipole_and_polarisability": "ωB97M-V without its VV10 term, in PySCF, with all electrons in x2c-TZVPPall and diffuse functions. The polarisability is the electronic part alone, from the dipole in small static fields."}, "checks_against_measurements": ["On 1 measured peak cross section of a transition metal's compound, BEB on Hartree–Fock's levels is off by 0.30 Å² (2.0%), but that is too few to judge. BEB on G₀W₀'s levels is off by 9.7%.", "The rates, and the cross sections away from the peak, aren't checked.", "On 23 measured first photoelectron bands of transition metals' compounds (mostly closed shells), G₀W₀ is off by a mean of 0.25 eV (2.6%) and at most 0.7 eV, which passes the limit of 5% that was set beforehand. Their deeper levels aren't checked.", "On 16 measured polarisabilities (of hydrides, halides, three metallocenes and OsO4), ωB97M-V is off by a mean of 0.31 Å³ (3.6%), which passes the limit of 6% that was set beforehand, as do its trends. It had no case like this one, so this counts as unchecked."], "vertical_ionisation_energy_eV": {"ωB97M-V": 9.07, "PBE0-D3(BJ)": 8.99, "r²SCAN-D4": 8.8, "B2GP-PLYP-D3(BJ)": 8.88, "CCSD(T)": 8.92}, "Hartree–Fock_orbitals_[binding_eV,kinetic_eV,electrons]": [[10.9, 43.3, 1, "moved to the ionisation energy"], [11.3, 36.7, 1], [12.0, 40.8, 1], [12.8, 22.9, 6], [13.5, 22.1, 1], [13.9, 32.2, 1], [14.0, 28.0, 2], [14.3, 35.6, 1], [14.6, 25.0, 1], [15.1, 37.8, 1], [15.2, 32.5, 1], [29.3, 15.9, 4], [48.4, 51.5, 1], [50.1, 50.2, 2], [55.2, 49.8, 3], [81.6, 33.2, 1], [85.9, 32.6, 1]], "BEB_cross_section_Å²": {"10 eV": 0.064, "12 eV": 0.238, "15 eV": 1.42, "20 eV": 4.29, "30 eV": 7.81, "50 eV": 10.5, "70 eV": 11.0, "100 eV": 10.6, "200 eV": 8.37, "500 eV": 4.88, "1000 eV": 2.95}, "its_peak": {"eV": 72, "Å²": 11.0}, "BEB_rate_coefficient_for_Maxwellian_electrons_m³_per_s": {"kT = 2 eV": {"value": 2.2e-16, "with_the_methods'_highest_and_lowest_ionisation_energies": [2.2e-16, 2.4e-16]}, "kT = 3 eV": {"value": 2e-15, "with_the_methods'_highest_and_lowest_ionisation_energies": [2e-15, 2.1e-15]}, "kT = 5 eV": {"value": 1.4e-14, "with_the_methods'_highest_and_lowest_ionisation_energies": [1.4e-14, 1.5e-14]}, "kT = 10 eV": {"value": 7.8e-14, "with_the_methods'_highest_and_lowest_ionisation_energies": [7.8e-14, 7.8e-14]}}, "on_G₀W₀'s_levels": {"G₀W₀_levels_[binding_eV,kinetic_eV,electrons,make-up]": [[9.1, 49.5, 1, "60% Mo 4d, 39% Cl 3p"], [9.6, 42.8, 1, "64% Mo 4d"], [9.9, 49.3, 1, "81% Mo 4d"], [11.9, 22.9, 2, "57% Cl 3p, 31% H 1s"], [12.1, 23.5, 3, "92% Cl 3p"], [12.3, 23.3, 1, "88% Cl 3p"], [12.6, 23.7, 1, "53% Cl 3p, 23% Mo 4d"], [12.6, 27.4, 1, "73% Cl 3p, 23% Mo 4d"], [13.1, 28.5, 3, "61% Cl 3p, 29% Mo 4d"], [13.4, 29.9, 1, "73% Cl 3p, 23% Mo 4d"], [13.7, 26.2, 1, "81% Cl 3p"], [14.0, 28.9, 1, "71% Cl 3p, 23% Mo 4d"], [24.8, 16.0, 4, "91% Cl 3s"], [44.6, 51.0, 1, "100% Mo 4p", "DFT's"], [45.8, 50.0, 2, "98% Mo 4p", "DFT's"], [47.8, 50.0, 3, "99% Mo 4p", "DFT's"], [72.8, 33.3, 1, "98% Mo 4s", "DFT's"], [74.8, 33.1, 1, "98% Mo 4s", "DFT's"]], "BEB_cross_section_Å²": {"10 eV": 0.0891, "12 eV": 0.459, "15 eV": 2.36, "20 eV": 5.6, "30 eV": 9.52, "50 eV": 12.3, "70 eV": 12.7, "100 eV": 12.2, "200 eV": 9.46, "500 eV": 5.46, "1000 eV": 3.28}, "its_peak": {"eV": 68, "Å²": 12.7}, "BEB_rate_coefficient_for_Maxwellian_electrons_m³_per_s": {"kT = 2 eV": 3.6e-16, "kT = 3 eV": 3e-15, "kT = 5 eV": 2e-14, "kT = 10 eV": 9.7e-14}, "agreement": "Its first level, at 9.07 eV, is within 1% of ωB97M-V's vertical ionisation energy. Its peak is 16% above that on Hartree–Fock's levels, and its rate at kT = 3 eV is 48% above theirs."}, "in_ωB97M-V": {"dipole_moment_D": 1.53, "mean_polarisability_Å³": 10.8}, "atoms_in_ωB97X-D3(BJ)_Å": "Mo 0.000 0.000 0.000; H 1.031 -0.966 -0.928; Cl 0.534 2.172 -0.168; Cl -0.642 -1.050 1.876", "run_times": ["ωB97X-D3(BJ) relaxations of a neutral species, with its vibrations, and its single points in four functionals and with spin–orbit coupling, and its ions at that structure, its Hartree–Fock orbitals and its dipole in small fields, in PySCF (4 atoms): 502 s on 4 vCPUs (Intel Xeon).", "ωB97X-D3(BJ) single points of a neutral and its cation, with the neutral's Hartree–Fock orbitals and G0W0 levels, in PySCF (4 atoms): 42 s on 4 vCPUs (Intel Xeon)."]}